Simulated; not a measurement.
{"formula": "RhInGe", "space_group": "P-62m", "property": "Bader charges", "method": {"name": "r²SCAN, with Bader's analysis of the density", "program": "our DFT code", "known_error": "In our tests on over 100 crystals, our DFT code's and VASP's mean charges of an element differed by 0.01 e in the median, and by about 0.3 e at most, in perchlorates, where our DFT code's match a calculation with all the electrons."}, "notes": ["A Bader charge is not an oxidation state: in a salt it's usually smaller, and in an alloy it also counts how the atoms share the space.", "Our own script averages the atoms' charges, and gives any maximum of the density on a bond between two like atoms of a non-metal or metalloid to those atoms.", "Electrons between the atoms, as in an electride, count as an atom's unless the density has a maximum there."], "values": {"mean_charges_e": {"Rh": -0.79, "In": 0.7, "Ge": 0.08}, "mean_basin_volumes_Å3": {"Rh": 18.7, "In": 16.7, "Ge": 16.3}}, "structure": {"cell": {"a": 6.999, "c": 3.659}, "sites": [["Rh", "1a", 0, 0, 0], ["Rh", "2d", "1/3", "2/3", 0.5], ["In", "3f", 0.3934, 0, 0], ["Ge", "3g", 0.7375, 0, 0.5]], "relaxed_in": "r²SCAN", "starting_structure": "a calculated one from the Alexandria database"}, "ground_state": {"method": "r²SCAN", "program": "our DFT code", "energy_above_hull_meV_per_atom": 129, "magnetic_order": "none"}, "run_times": {"this_property": ["Our DFT code, r²SCAN single point with Bader charges (9 atoms, 686 k-points): 50 s on 4 vCPUs (Intel Xeon)."]}}